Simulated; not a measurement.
{"defect": "interstitial H", "place": "1.1 Å from the electrode's outer plane at interface 1", "stack": "amorphous SiO₂ between Ru(0001) electrodes with 1.1 more O per nm²", "series": ["Interstitial H, in a stack of amorphous SiO₂ between Ru(0001) electrodes with 1.1 more O per nm², by its depth", "Interstitials at interface 1, in a stack of amorphous SiO₂ between Ru(0001) electrodes with 1.1 more O per nm², by the element", "Interstitial H at the interface, for amorphous SiO₂ between electrodes, by the electrode"], "model": "The clean cell has 185 atoms and an area of 95 Å², with sides of 9.8 and 9.8 Å. It repeats the electrode and the oxide with no vacuum, so it's a shorted capacitor with two interfaces, whose outer planes of metal are 21.1 Å apart. The electrode is 5 atomic planes of hcp Ru(0001). It has r²SCAN's lattice. The oxide has 1 O atom beyond its formula for each interface. The learned potential PET-MAD melted the oxide and cooled it over 19 ps to its bulk's density, with springs that kept the electrode whole, the silica fully bonded and the layers from mixing. r²SCAN took the lowest of 2 such stacks, tried 14 local disturbances on it (none of the last round lowered it by over 0.06 eV), and relaxed its atoms and period. A later switch of two bonds lowered it by 0.7 eV, and is included. It is one model, and a real interface has many structures. A barrier comes from a straight line through the oxide's inner potentials, extended towards the metal, though in a glass they can bend. ", "method": "Plane-wave PAW DFT, with waves that fade out about a cutoff of 510 eV and end at 561, a shifted 2×2×1 k-mesh and 0.2 eV of Gaussian smearing, extrapolated to none. The meta-GGA r²SCAN relaxed all the atoms. The screened hybrid HSE06, the meta-GGA LAK and the GGA PBEsol are single points on its structures. Each functional's last run had a search for lower electronic states, and a free spin unless a note says otherwise. A hybrid gives the oxide the widest gap of these, and is the least suited to the metal. The learned potential PET-MAD tried it in 14 voids of this region, and relaxed 21 more starts around the best. r²SCAN relaxed 4 of the resulting forms. Before r²SCAN's lowest form was chosen, another learned potential relaxed 64 distortions of the best so far, and r²SCAN relaxed 2 of the new forms that it gave. The lattice is the clean stack's. Every formation energy includes r²SCAN's step to a 4×4×1 mesh, which is −0.01 eV. The oxide's band edges are its bulk's in the same functional, lined up by the potential at its inner atoms. A glass's lie in the tails of its bands. The cell is neutral, so any charge on the defect comes from the electrodes, whose Fermi level sets it. Every value is for this cell's 10.5 × 10¹³ defects per cm², with no correction to a lone defect. Inside the oxide that density favours smaller charges, lowers a positive defect's levels and raises a negative one's. No value has vibrations or temperature.", "known_errors": "Against 10 measured barriers for electrons, in stacks with stoichiometric interfaces, HSE06 was 1.34 eV off on average (42% of their size), mostly too low. That failed our check, as it did no better between like cases than predicting no change. Against 8 measured barriers for electrons, in stacks with oxidised interfaces, HSE06 was 0.80 eV off on average (25% of their size), mostly too low. That failed our check, as it did no better between like cases than predicting no change. A defect's shift of the barrier had the measured sign in 9 of 9 cases in HSE06, as a median over sites, though 7 of those medians were under 0.1 eV. No formation energy or size of a shift was checked. Where this model's barriers differ from a real gate's, a defect inside the oxide can take another charge there, and its energy differs by about its charge times that. In r²SCAN, doubling the cell's area (at one k-point) lowered the formation energies of charged defects inside the oxide by 0.07 to 0.21 eV in HfO₂ (four cases, averaging 3.5% of their mean size) and by 0.4 to 0.5 eV in SiO₂ (three, 23%). It moved two in amorphous Al₂O₃ by −0.1 and +0.7 eV, the second of which had rebuilt the small cell's glass, and two at an interface by up to 0.06 eV. A harder search, from other random starts, agreed within 0.02 eV in 22 of 23 sampled cases, and lowered one O vacancy in a glass by 1.4 eV (23%). Both used only PET-MAD. Further starts from another learned potential lowered 5 of 50 cases by over 0.1 eV, by a median of 0.4 eV (19%) and up to 4.8, and the method says whether this case had those. No search annealed, so a lower form can still be missed, above all in a glass.", "notes": ["With a free spin HSE06 makes a false magnet of this electrode (0.32 μB on its average atom), so its values here have no spin."], "conventions": "A formation energy exchanges atoms with H₂ molecules. Edges and peaks count from the Fermi level, and the near atoms' places from the defect, with z rising through the oxide from interface 1 to 2. The barrier runs from the Fermi level to the oxide's conduction edge. The bands' shift fades towards a far electrode because the two are shorted. The barrier's shift follows that of the bands back to the nearer interface, and a positive one raises the electrode's effective work function. A peak is one in the density of Kohn–Sham states on the oxide's atoms near the defect, between −5 and +2.8 eV, and isn't a charge transition level. An orbital of both spins that lay wholly on those atoms would count as two states.", "formation_energy_eV": {"HSE06": -0.75, "LAK": -0.59, "r²SCAN": -0.68, "PBEsol": -0.84}, "electron_barrier_of_the_clean_interface_eV": {"HSE06": 3.34, "LAK": 2.76, "r²SCAN": 3.07, "PBEsol": 2.79}, "shift_of_that_barrier_eV": {"HSE06": 0.03, "LAK": 0.02, "r²SCAN": 0.01, "PBEsol": 0.01}, "agreement_of_the_functionals": {"formation_energy": "the same sign in all, with a spread of 0.25 eV, or 35% of its mean size", "shift_of_the_barrier": "within 0.02 eV of zero in some, with a spread of 0.02 eV"}, "relaxed_structure": {"r²SCAN": {"bonds_angstrom": {"H186": {"Ru63": 1.89, "Ru67": 1.9, "Ru66": 1.93}}, "largest_move_of_a_host_atom_angstrom": {"within 5 Å": 0.02, "beyond": 0.01}, "near_atoms_angstrom": {"H186": [0.0, 0.0, 0.0], "Ru63": [1.48, -0.43, -1.1], "Ru67": [-1.11, -1.09, -1.1], "Ru66": [-0.38, 1.54, -1.09], "Ru62": [2.2, 2.18, -1.11], "Ru64": [0.73, -3.04, -1.11], "Ru70": [-3.05, 0.91, -1.14], "O139": [-2.56, 0.05, 2.34], "Ru50": [0.35, -1.52, -3.14], "Ru49": [1.1, 1.09, -3.16], "Ru53": [-1.5, 0.44, -3.17], "O88": [-0.52, -1.18, 3.62], "O172": [1.95, -0.28, 3.47], "Si122": [-1.64, 0.02, 3.66], "O167": [-0.82, 1.4, 3.86], "Ru75": [3.33, -2.41, -1.11], "Ru68": [-1.86, -3.7, -1.11]}}}, "other_minima_without_the_electronic_search": {"r²SCAN": [{"eV_higher": 0.08, "bonded_to": "three Ru"}, {"eV_higher": 0.19, "bonded_to": "three Ru"}]}, "electrons": {"HSE06": {"oxide_edges_nearest_the_defect_in_the_clean_stack_eV": {"valence": -4.13, "conduction": 3.34}, "those_edges_as_the_layer_of_defects_shifts_them_eV": {"valence": -4.1, "conduction": 3.37}, "peaks_that_it_adds_in_that_gap": "none found", "bader_electrons_gained_by_the_electrode": -0.27, "bader_charges": {"H186": -0.27, "Ru63": 0.03, "Ru67": 0.06, "Ru66": 0.04}, "their_changes_from_the_clean_stack": {"Ru63": 0.08, "Ru67": 0.08, "Ru66": 0.08}, "shift_of_the_oxide's_bands_eV_by_distance_from_that_interface": {"5 Å": 0.02, "8 Å": 0.02, "11 Å": 0.02, "14 Å": 0.01, "17 Å": 0.01}}, "LAK": {"oxide_edges_nearest_the_defect_in_the_clean_stack_eV": {"valence": -3.46, "conduction": 2.76}, "those_edges_as_the_layer_of_defects_shifts_them_eV": {"valence": -3.44, "conduction": 2.78}, "peaks_that_it_adds_in_that_gap": "none found", "bader_electrons_gained_by_the_electrode": -0.35, "bader_charges": {"H186": -0.35, "Ru63": 0.05, "Ru67": 0.08, "Ru66": 0.06}, "their_changes_from_the_clean_stack": {"Ru63": 0.11, "Ru67": 0.11, "Ru66": 0.11}, "spin_on_the_near_atoms_muB": 0.0, "shift_of_the_oxide's_bands_eV_by_distance_from_that_interface": {"5 Å": 0.01, "8 Å": 0.01, "11 Å": 0.01, "14 Å": 0.01, "17 Å": 0.01}}, "r²SCAN": {"oxide_edges_nearest_the_defect_in_the_clean_stack_eV": {"valence": -3.29, "conduction": 3.07}, "those_edges_as_the_layer_of_defects_shifts_them_eV": {"valence": -3.28, "conduction": 3.08}, "peaks_that_it_adds_in_that_gap": "none found", "bader_electrons_gained_by_the_electrode": -0.29, "bader_charges": {"H186": -0.29, "Ru63": 0.04, "Ru67": 0.07, "Ru66": 0.05}, "their_changes_from_the_clean_stack": {"Ru63": 0.09, "Ru67": 0.09, "Ru66": 0.09}, "spin_on_the_near_atoms_muB": 0.0, "shift_of_the_oxide's_bands_eV_by_distance_from_that_interface": {"5 Å": 0.01, "8 Å": 0.01, "11 Å": 0.01, "14 Å": 0.01, "17 Å": 0.01}}, "PBEsol": {"oxide_edges_nearest_the_defect_in_the_clean_stack_eV": {"valence": -2.84, "conduction": 2.79}, "those_edges_as_the_layer_of_defects_shifts_them_eV": {"valence": -2.84, "conduction": 2.79}, "peaks_that_it_adds_in_that_gap": "none found", "bader_electrons_gained_by_the_electrode": -0.23, "bader_charges": {"H186": -0.24, "Ru63": 0.03, "Ru67": 0.06, "Ru66": 0.04}, "their_changes_from_the_clean_stack": {"Ru63": 0.07, "Ru67": 0.07, "Ru66": 0.07}, "spin_on_the_near_atoms_muB": 0.0, "shift_of_the_oxide's_bands_eV_by_distance_from_that_interface": {"5 Å": 0.0, "8 Å": 0.01, "11 Å": 0.01, "14 Å": 0.01, "17 Å": 0.0}}}, "run_times": ["survey of an interstitial's places with the learned potential PET-MAD (186 atoms): 52 s on 16 vCPUs (AMD EPYC).", "search of the defect's forms with the learned potential PET-MAD (186 atoms): 175 s on 16 vCPUs (AMD EPYC).", "relaxation with r²SCAN, 7 runs (185 to 186 atoms): 92 to 163 s each on 16 vCPUs (AMD EPYC).", "single point with r²SCAN, 4 runs (185 to 186 atoms): 195 to 633 s each on 16 vCPUs (AMD EPYC).", "relaxations with a learned potential, and not DFT (186 atoms): 8 s on one shared H100.", "single point with HSE06, 2 runs (185 to 186 atoms): 48 to 1,002 s each on one H200.", "single point with HSE06 (185 atoms): 47 s on one H100.", "single point with LAK, 2 runs (185 to 186 atoms): 747 to 1,117 s each on 16 vCPUs (AMD EPYC).", "single point with PBEsol, 2 runs (185 to 186 atoms): 274 to 384 s each on 16 vCPUs (AMD EPYC)."]}